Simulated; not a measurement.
{"material": "amorphous Hf₇₁Al₂₂Ti₇ oxide", "nominal_atomic_percent": {"Al": 7.61, "Hf": 24.57, "O": 65.4, "Ti": 2.42}, "how_its_cells_were_made": "The learned potential PET-MAD-S 1.6 cooled 6 melts of about 101 atoms (starting temperature 4200 to 4500 K) at 91 to 98 K/ps, with its pressure corrected to DFT's, to 45% of their starting temperature, and then to 300 K in a few ps. VASP, in r²SCAN+rVV10 without spin, then relaxed each glass's atoms and volume at 0 K. Springs kept the hot anions from pairing. So fast a quench leaves more disorder than a real glass has, and the composition may really crystallise or unmix.", "cell": "Number 1 of 6. One cell's values scatter about the glass's.", "atoms_in_the_cell": {"Al": 8, "Hf": 25, "O": 66, "Ti": 2}, "structure": {"method": "A learned potential's quench, last relaxed in r²SCAN+rVV10 by our DFT code.", "cubic_cell_side_angstrom": 10.618, "positions_angstrom": {"Al": [[1.13, 5.8, 0.65], [9.67, 3.75, 10.44], [5.2, 1.61, 0.49], [2.34, 7.98, 9.35], [9.43, 6.98, 1.82], [7.08, 9.31, 8.37], [4.91, 9.65, 9.93], [0.08, 9.06, 0.28]], "Hf": [[4.0, 6.45, 4.31], [0.13, 0.96, 5.26], [1.67, 8.65, 3.12], [2.95, 3.44, 2.35], [2.23, 3.74, 6.33], [1.35, 6.99, 6.29], [8.56, 3.27, 7.34], [4.82, 2.07, 7.73], [3.17, 0.67, 4.17], [8.98, 8.54, 4.45], [6.38, 4.25, 9.86], [8.65, 2.79, 2.96], [4.11, 6.63, 1.06], [2.15, 0.33, 8.56], [6.92, 0.13, 5.14], [2.49, 3.39, 9.87], [4.09, 5.8, 7.91], [9.34, 6.43, 9.06], [8.22, 1.01, 10.01], [4.5, 8.96, 6.57], [10.0, 9.3, 7.66], [5.83, 3.21, 4.67], [6.99, 5.9, 6.34], [5.38, 9.37, 2.6], [0.58, 1.25, 1.4]], "O": [[6.75, 2.42, 0.2], [2.85, 7.08, 2.6], [2.72, 5.06, 0.67], [7.36, 1.8, 4.11], [2.81, 7.8, 7.59], [6.59, 9.49, 6.64], [2.21, 1.49, 2.59], [3.02, 5.67, 5.96], [10.15, 1.42, 3.29], [0.06, 5.76, 2.03], [4.97, 10.11, 4.68], [1.39, 10.18, 4.41], [3.05, 8.14, 5.08], [1.95, 1.92, 5.39], [4.47, 3.86, 9.1], [9.31, 2.53, 1.05], [4.93, 8.54, 0.75], [7.93, 6.46, 2.45], [9.44, 4.26, 3.88], [5.84, 1.6, 6.07], [0.91, 6.91, 4.27], [3.91, 2.75, 0.71], [8.98, 10.35, 5.47], [6.83, 3.81, 2.82], [9.38, 2.59, 9.12], [10.04, 8.34, 2.78], [8.32, 8.01, 8.29], [8.52, 10.61, 8.25], [2.3, 4.76, 8.19], [5.81, 5.52, 0.76], [6.77, 10.17, 9.96], [4.33, 3.61, 6.36], [3.4, 9.71, 2.84], [10.49, 8.42, 5.92], [0.27, 7.19, 8.1], [4.65, 0.92, 9.54], [0.57, 5.06, 5.99], [9.64, 0.0, 0.35], [7.28, 9.4, 3.62], [8.16, 7.02, 5.29], [5.35, 8.72, 8.49], [4.23, 2.4, 3.74], [8.31, 4.9, 10.22], [5.17, 6.98, 6.31], [6.14, 5.57, 8.26], [1.21, 3.26, 1.1], [5.84, 5.35, 4.59], [8.73, 5.24, 7.55], [1.45, 7.49, 0.21], [0.7, 9.39, 9.22], [0.67, 0.18, 7.14], [5.54, 0.47, 1.72], [3.12, 9.54, 9.66], [2.65, 2.32, 8.0], [9.84, 2.47, 6.14], [6.79, 2.7, 8.31], [7.27, 3.94, 5.95], [3.71, 6.75, 9.65], [1.1, 9.84, 1.51], [0.21, 5.0, 9.96], [4.27, 5.01, 2.75], [3.72, 0.16, 7.11], [1.92, 4.19, 3.98], [9.5, 7.66, 0.2], [5.39, 7.29, 2.97], [1.54, 1.48, 10.1]], "Ti": [[6.4, 5.59, 2.64], [0.39, 5.15, 4.07]]}}, "density": {"method": "The volume that VASP's r²SCAN+rVV10 gave after the learned potential's quench.", "known_error": "It was 4% from the measured density (root mean square) in 45 oxide glasses and dense films.", "g_per_cm3": 8.09}, "thermal_conductivity": {"method": "Calculated by the harmonic theory of Allen and Feldman, in r²SCAN+rVV10 without spin, by our plane-wave PAW DFT code. That relaxed the cell's atoms again at its volume, to 0.003 eV/Å, and found its force constants by perturbation theory, at 500 eV and Γ. They were interpolated to 4×4×4 wavevectors, with the long-ranged forces of the Born charges. A mode's diffusivity sums its couplings to the others by the heat flux, and we gave that sum's delta function a Gaussian's standard deviation of 1.2 meV, which is four spacings of the lower half of the modes. The modes have Bose–Einstein statistics, and the structure is frozen at every temperature. Anharmonicity, the long free paths of sound waves, any electrons' heat and a film's interfaces are left out.", "known_error": "It usually reads low, and it failed its check on films. For about 55 bulk oxide glasses at room temperature, it gave a median 0.8 of the measured value, and 0.65 to 1.1 for eight in ten. About a quarter of those were measured as diffusivities, which we multiplied by our own heat capacities. For 19 oxide and nitride films the median was 0.8 too, but that range was 0.5 to 1.6, and it predicted the changes between one laboratory's films no better than assuming none. In–Zn and In–Ga–Zn oxides read 0.45 to 0.75, and no oxide of Hf or Zr could be checked. Other temperatures are nearly unchecked, and the cold values can be much lower still, as Si₃N₄'s was at 100 K.", "at_300_k_w_per_m_k": 0.885, "along_x_y_and_z_at_300_k_w_per_m_k": [0.878, 0.876, 0.9], "by_temperature_w_per_m_k": {"100 K": 0.4, "150 K": 0.572, "200 K": 0.707, "250 K": 0.809, "300 K": 0.885, "400 K": 0.982, "500 K": 1.04, "600 K": 1.07}}, "dielectric_response": {"method": "Perturbation theory in r²SCAN+rVV10 by our DFT code, on a shifted 2×2×2 mesh, with the ions' part from the harmonic modes at Γ. One soft mode can dominate that part in a cell.", "known_error": "These weren't themselves checked against measurements. In 356 oxide cells both constants were a median 2% above those of a method in VASP, whose static constant erred by about 25% against measured oxides. That one was 1.6 to 1.8 times too high for five of nine films with much La or Zr, and only 0.4 to 0.6 of the four highest measured constants, those of Nb₂O₅, SrTa₂O₆, LaLuO₃ and a bismuth borate.", "electronic_dielectric_constant": 4.14, "static_dielectric_constant": 17.8, "mean_born_charges_e": {"Al": 3.04, "Hf": 4.97, "O": -2.39, "Ti": 4.58}}, "run_times": ["r²SCAN+rVV10 relaxation, perturbation theory with a field and Allen–Feldman sums in our DFT code (101 atoms): 772 s on 16 vCPUs (AMD EPYC)."]}